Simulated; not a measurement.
{"formula": "Ba3Cu4Ga2", "space_group": "C2/m", "property": "electric field gradients and quadrupole couplings", "method": {"name": "r²SCAN", "program": "dft", "known_error": "In our tests on 74 crystals, 83 quadrupole couplings of various elements lay typically 10% from the measured ones, and within 25% four times in five, though small ones can be far off."}, "notes": ["The gradients are for atoms at rest. Vzz is the tensor's principal value of largest size. A coupling is the size of eQVzz/h, for the isotope's tabulated quadrupole moment Q (Stone, IAEA, INDC(NDS)-0833, 2021). A site's number counts its element's sites in the structure's order."], "caution": "Some of these results are doubtful; see the notes after them.", "values": {"sites": {"Ba1": {"Vzz_1e21_V_per_m2": -16.7, "asymmetry": 0.12, "isotope": "137Ba", "quadrupole_coupling_size_MHz": 95.2, "highest_NQR_line_MHz": 47.7}, "Ba2": {"Vzz_1e21_V_per_m2": -2.38, "asymmetry": 0.34, "isotope": "137Ba", "quadrupole_coupling_size_MHz": 13.6, "highest_NQR_line_MHz": 6.91}, "Cu1": {"Vzz_1e21_V_per_m2": 5.19, "asymmetry": 0.22, "Vzz_axis": "at 87° to its shortest bond (to Ga)", "isotope": "63Cu", "quadrupole_coupling_size_MHz": 27.6, "highest_NQR_line_MHz": 13.9}, "Cu2": {"Vzz_1e21_V_per_m2": 6.16, "asymmetry": 0.12, "Vzz_axis": "at 70° to its shortest bond (to Cu)", "isotope": "63Cu", "quadrupole_coupling_size_MHz": 32.7, "highest_NQR_line_MHz": 16.4}, "Ga": {"Vzz_1e21_V_per_m2": 5.49, "asymmetry": 0.53, "isotope": "69Ga", "quadrupole_coupling_size_MHz": 22.7, "highest_NQR_line_MHz": 11.9}}}, "structure": {"cell": {"a": 11.619, "b": 4.317, "c": 9.284, "beta": 100.36}, "sites": [["Ba", "2a", 0, 0, 0], ["Ba", "4i", 0.3881, 0, 0.6109], ["Cu", "4i", 0.1244, 0, 0.6925], ["Cu", "4i", 0.2594, 0, 0.9326], ["Ga", "4i", 0.3069, 0, 0.2077]], "relaxed_in": "r²SCAN", "starting_structure": "a calculated one from the Alexandria database"}, "ground_state": {"method": "r²SCAN", "program": "dft", "energy_above_hull_meV_per_atom": 39, "magnetic_order": "none"}, "notes_on_the_results": {"notes": ["By Löwdin's projections, Cu1's d orbitals hold 9.75 electrons, and dxy + dx²−y² − (dxz + dyz)/2 − dz² is −0.03, with z along the axis of Vzz; Cu2's d orbitals hold 9.75 electrons, and dxy + dx²−y² − (dxz + dyz)/2 − dz² is −0.04, with z along the axis of Vzz. These counts move charge from anions to cations, so they compare only between sites with like neighbours, and to about 0.03 electron. A positive imbalance makes Vzz more positive, but uneven p orbitals, which aren't counted, often outweigh it.", "At Ba1, Ba2 and Ga, a coarser mesh of k-points may change the gradient by up to a quarter, or by 0.04 × 10²¹ V/m² where it is small."]}, "run_times": {"this_property": ["r²SCAN single point with electric field gradients, 2 runs (9 atoms): 24 s (800 k-points) and 52 s (1,920 k-points) on 16 vCPUs (AMD EPYC).", "r²SCAN single point (9 atoms, 432 k-points): 21 s on 16 vCPUs (AMD EPYC).", "Together these used 26 vCPU-minutes."]}}